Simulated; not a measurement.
{"formula": "K2PuSe3", "space_group": "C2/m", "property": "electric field gradients and quadrupole couplings", "method": {"name": "r²SCAN+rVV10", "program": "dft", "known_error": "In our tests on 74 crystals, none a known magnet or with a U, 83 quadrupole couplings lay typically 10% from the measured ones, but small ones can be far off, and in four salts with nearly degenerate d orbitals Fe's Mössbauer splittings were mostly 1.6 to 3 times too large."}, "notes": ["The gradients are for atoms at rest. Vzz is the tensor's principal value of largest size. A coupling is the size of eQVzz/h, for the isotope's tabulated quadrupole moment Q (Stone, IAEA, INDC(NDS)-0833, 2021). A site's number counts its element's sites in the structure's order.", "Spin–orbit coupling is left out, which can move the gradients at and beside Pu. In our tests it moved some heavy elements' by next to nothing, and Bi's in Bi₂Se₃ by over half.", "The gradients are those of the magnetic state, whose order, uneven filling of the orbitals or slight distortion can give a site a gradient or an asymmetry that the structure's symmetry forbids. Where it makes a site's atoms differ, the largest is given. An NQR line leaves out the hyperfine field of that order, which would split it.", "The remaining notes are on the crystal's structure and ground state.", "A partly filled 5f shell has several states in r²SCAN, and a calculation can end in one that is up to 0.1 eV per atom above the lowest, with another gap and another ranking of the magnetic orders.", "r²SCAN puts the filled 5f levels of plutonium too high and the empty ones too low, so the real gap may be much wider than r²SCAN's.", "With spin–orbit coupling a gap in r²SCAN+rVV10 is usually too narrow, so it needn't be nearer the real one than the gap without.", "r²SCAN+rVV10 can choose the wrong magnetic order, or give one to a crystal that really has none."], "caution": "The crystal's structure or ground state is in some doubt; see the notes after the results.", "values": {"sites": {"K1": {"Vzz_1e21_V_per_m2": -2.71, "asymmetry": 0.26, "Vzz_axis": "towards a neighbouring Se", "isotope": "39K", "quadrupole_coupling_size_MHz": 3.95, "highest_NQR_line_MHz": 2.0}, "K2": {"Vzz_1e21_V_per_m2": 1.52, "asymmetry": 0.25, "Vzz_axis": "at 68° to its shortest bond (to Se)", "isotope": "39K", "quadrupole_coupling_size_MHz": 2.21, "highest_NQR_line_MHz": 1.12}, "K3": {"Vzz_1e21_V_per_m2": -1.64, "asymmetry": 0.62, "Vzz_axis": "at 41° to its shortest bond (to Se)", "isotope": "39K", "quadrupole_coupling_size_MHz": 2.39, "highest_NQR_line_MHz": 1.27}, "Pu": {"Vzz_1e21_V_per_m2": null}, "Se1": {"Vzz_1e21_V_per_m2": -6.34, "asymmetry": 0.19}, "Se2": {"Vzz_1e21_V_per_m2": -3.76, "asymmetry": 0.25}}}, "structure": {"cell": {"a": 7.476, "b": 13.087, "c": 7.907, "beta": 108.95}, "sites": [["K", "2a", 0, 0, 0], ["K", "2d", 0, 0.5, 0.5], ["K", "4g", 0, 0.3462, 0], ["Pu", "4h", 0, 0.1678, 0.5], ["Se", "4i", 0.2, 0, 0.7067], ["Se", "8j", 0.2429, 0.1861, 0.2884]], "relaxed_in": "r²SCAN+rVV10", "starting_structure": "a calculated one from the Alexandria database"}, "ground_state": {"method": "r²SCAN+rVV10", "program": "dft", "energy_above_hull_meV_per_atom": 0, "magnetic_order": "antiferromagnetic", "kind_of_order_is_decided_in_this_method": false}, "notes_on_the_results": {"notes": ["In 10²¹ V/m², Vzz comes out as −11.8 (asymmetry 0.49) at Pu. That isn't given as a value, since the f shell may be partly filled, and this calculation can't be relied on for which of its orbitals are filled.", "The remaining notes are on the crystal's structure and ground state.", "The ground state's moments on plutonium are the spins alone, without the orbital moments that spin–orbit coupling brings. The real moments on plutonium, and their order, may be quite different, or they may vanish.", "The magnetic order is undecided, since the lowest states are too close to rank with confidence.", "The ground state's band edges weren't searched for again with spin–orbit coupling, so its gap with that may be too wide."]}, "run_times": {"this_property": ["r²SCAN+rVV10 single point with electric field gradients (24 atoms, 60 k-points, spin-polarised): 14 min on 16 vCPUs (AMD EPYC)."]}}